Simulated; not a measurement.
{"material": "amorphous Zr₇₆Ta₁₃Nb₁₁ oxide", "family": "optical oxide films and glasses", "design": {"base": "Zr", "second": "Ta", "second_percent": 13, "third": "Nb", "third_percent": 11, "fourth": null, "fourth_percent": 0}, "nominal_atomic_percent": {"Nb": 3.53, "O": 67.95, "Ta": 4.17, "Zr": 24.36}, "method": "One cell of this glass, which learned potentials quenched from the melt and DFT then relaxed. One cell's values scatter about the glass's. Springs kept the hot anions from pairing. So fast a quench leaves more disorder than a real glass has, and the composition may really crystallise or unmix. VASP then calculated the cells in r²SCAN+rVV10 at one k-point, without spin. A cell counts as relaxed if no force is over 0.15 eV/Å. A learned potential proposes how the ions follow a strain or a field, and directions in which it slides are pinned. That can leave one cell's modulus a fifth too high. The moduli are Voigt's averages, an upper bound. Neighbours are counted within 1.32 times the cation's usual distance to its three nearest anions, and their means are over the cations. The mean bond length averages each kind of bond's median. The formation energy is from the elements' crystals and molecules, whose runs had their own cutoff and k-meshes, with no correction. The electrons' responses are plain r²SCAN's. The spectrum is of independent electrons on a finer mesh, with the empty bands raised by HSE06's shift. Tauc's line is fitted where α is 30,000 to 200,000 per cm, and no gap is given where it ends well below the cells' lowest transitions. The index is at 633 nm, from ε∞ in a finite field, with that spectrum's dispersion.", "check_against_measurements": {"summary": "Against measurements on dense films and bulk glasses of oxides and oxynitrides, this method's mean error, and its root-mean-square error in a change, were: density 1% low and 5% (45 cases); Young's modulus 18% low and 21% (29 cases); index 1% high and 3% (34 cases); dielectric constant κ 3% low and 37% (76 cases); Tauc gap 13% low and 23% (31 cases, and 1 with no value). Over amorphous materials of all sorts, they were 1% high and 2% for 50 bond lengths, and 1% high and 13% for 53 coordination numbers. No formation energy or thermal conductivity was compared.", "properties": {"density": {"bar": "met", "least_change_taken_as_resolved": "12%"}, "Young's modulus": {"bar": "missed, with an error in a change of 21% (23% among films), against a bar of 11% and 64% for predicting no change", "least_change_taken_as_resolved": "26%"}, "refractive index": {"bar": "missed, with an error in a change of 4.1% among films, against a bar of 3.5% and 19% for predicting no change", "least_change_taken_as_resolved": "7%"}, "dielectric constant κ": {"bar": "missed, with an error in a change of 37% (45% among films), against a bar of 15% and 90% for predicting no change", "least_change_taken_as_resolved": "57%"}, "Tauc gap": {"bar": "missed, with an error in a change of 23%, against a bar of 9% and 39% for predicting no change", "least_change_taken_as_resolved": "26%"}, "mean bond length": {"bar": "missed, with an error in a change of 2.7% among films, against a bar of 2% and 22% for predicting no change", "least_change_taken_as_resolved": "4%"}, "mean coordination number": {"bar": "missed, with an error in a change of 13% (15% among films), against a bar of 10% and 69% for predicting no change", "least_change_taken_as_resolved": "17%"}}}, "known_limit": "In the comparison with measurements, five of nine films with much La or Zr had a calculated κ of 1.6 to 1.8 times the measured one, though two of LaLuO₃ had a third too little. So a rise in κ that comes from adding either may not be real.", "atoms_in_the_cell": {"Nb": 4, "O": 70, "Ta": 4, "Zr": 25}, "density_g_per_cm3": 5.41, "youngs_modulus_gpa": 120.826, "mean_coordination": 6.152, "mean_bond_length_angstrom": 2.086, "formation_energy_ev_per_atom": -3.458, "static_dielectric_constant": 19.868, "refractive_index": 2.135, "tauc_gap_ev": 4.797, "bulk_modulus_gpa": 102.94, "shear_modulus_gpa": 46.316, "electronic_dielectric_constant": 4.391, "hse06_gap_between_levels_at_gamma_ev": 4.585, "failures": [], "structure_from_the_learned_potential": {"cubic_cell_side_angstrom": 11.16, "positions_angstrom": {"Nb": [[5.368, 7.556, 9.415], [7.342, 8.854, 2.173], [4.911, 0.953, 9.345], [9.502, 3.342, 8.406]], "O": [[0.699, 7.808, 2.076], [3.64, 2.002, 7.942], [0.33, 3.431, 1.568], [1.741, 2.416, 10.629], [8.772, 1.586, 7.794], [0.768, 4.294, 4.471], [1.356, 4.662, 9.045], [6.855, 1.943, 2.05], [4.726, 0.461, 3.092], [4.3, 6.633, 10.931], [5.525, 10.726, 8.242], [6.312, 5.708, 9.593], [3.078, 9.777, 7.489], [1.936, 7.526, 9.505], [9.48, 5.079, 1.192], [5.633, 5.558, 3.819], [8.096, 0.562, 5.253], [3.409, 5.897, 6.043], [10.678, 9.822, 3.357], [0.949, 1.407, 7.227], [4.874, 7.577, 7.635], [8.648, 10.092, 8.107], [6.127, 2.003, 7.852], [6.856, 9.389, 6.447], [1.153, 8.914, 5.25], [7.095, 8.275, 9.226], [0.293, 6.409, 11.146], [0.072, 0.623, 1.179], [6.015, 2.597, 4.539], [9.418, 11.103, 10.268], [6.326, 0.96, 10.583], [10.397, 2.237, 4.146], [6.164, 7.568, 1.74], [1.977, 9.245, 0.257], [7.543, 9.854, 0.552], [3.347, 0.271, 10.015], [4.51, 3.11, 10.171], [2.28, 10.095, 2.747], [4.419, 9.01, 9.984], [7.173, 6.498, 6.587], [7.696, 3.621, 9.29], [6.714, 4.947, 1.132], [9.482, 8.036, 5.611], [4.629, 3.896, 2.025], [1.595, 6.797, 4.316], [10.278, 8.844, 0.408], [10.475, 10.856, 6.248], [9.76, 7.757, 8.726], [10.84, 2.232, 9.307], [8.498, 0.166, 2.642], [3.294, 10.315, 5.056], [9.778, 4.994, 9.394], [1.094, 0.563, 4.59], [8.398, 4.062, 3.58], [6.53, 9.74, 3.543], [5.271, 4.292, 6.846], [10.288, 3.657, 6.843], [8.557, 7.109, 0.036], [8.961, 7.999, 2.655], [5.521, 0.405, 5.801], [10.436, 6.139, 3.202], [9.192, 2.439, 0.296], [4.571, 8.043, 4.994], [2.572, 1.843, 2.108], [3.067, 2.029, 4.955], [2.679, 5.148, 0.977], [3.426, 7.417, 2.25], [1.972, 3.762, 6.658], [0.765, 10.224, 8.511], [0.552, 6.415, 6.95]], "Ta": [[10.114, 6.912, 1.32], [11.108, 2.208, 0.279], [1.656, 5.532, 5.768], [2.959, 0.632, 3.472]], "Zr": [[7.268, 0.245, 7.121], [9.931, 0.283, 4.326], [2.199, 7.115, 0.45], [3.215, 3.272, 0.776], [6.573, 3.809, 2.959], [10.792, 7.927, 4.21], [4.803, 5.978, 1.67], [10.273, 0.227, 8.325], [2.849, 8.426, 3.942], [6.663, 0.672, 3.735], [8.257, 8.054, 7.14], [1.463, 10.506, 6.348], [7.976, 0.831, 0.659], [4.789, 9.592, 6.38], [8.833, 9.056, 10.112], [8.053, 5.155, 10.839], [4.746, 2.352, 6.129], [0.914, 2.469, 5.419], [10.268, 4.14, 3.095], [5.783, 3.93, 8.778], [0.537, 9.831, 1.526], [1.822, 2.818, 8.544], [0.275, 6.361, 8.99], [5.401, 6.201, 5.725], [2.507, 9.564, 9.472]]}}, "structure_relaxed_by_dft": {"cubic_cell_side_angstrom": 11.133, "positions_angstrom": {"Nb": [[5.367, 7.522, 9.397], [7.33, 8.864, 2.136], [4.885, 0.914, 9.254], [9.462, 3.341, 8.352]], "O": [[0.703, 7.838, 2.111], [3.662, 1.806, 7.781], [0.384, 3.458, 1.447], [1.682, 2.205, 10.647], [8.744, 1.574, 7.804], [0.791, 4.252, 4.47], [1.452, 4.618, 9.177], [6.838, 1.901, 2.033], [4.679, 0.512, 3.085], [4.27, 6.569, 10.906], [5.572, 10.646, 8.23], [6.286, 5.683, 9.567], [3.106, 9.737, 7.47], [1.98, 7.497, 9.488], [9.493, 5.075, 1.157], [5.569, 5.496, 3.76], [8.077, 0.558, 5.218], [3.454, 5.786, 5.998], [10.649, 9.791, 3.386], [1.018, 1.377, 7.345], [4.881, 7.54, 7.614], [8.678, 10.069, 8.121], [6.124, 1.995, 7.834], [6.882, 9.35, 6.424], [1.146, 8.917, 5.252], [7.093, 8.251, 9.204], [0.318, 6.451, 0.004], [11.058, 0.676, 1.395], [6.037, 2.586, 4.498], [9.5, 11.129, 10.282], [6.28, 1.098, 10.524], [10.368, 2.249, 4.095], [6.182, 7.554, 1.675], [1.918, 9.281, 0.239], [7.497, 9.85, 0.478], [3.318, 0.262, 9.938], [4.159, 3.151, 9.918], [2.246, 10.127, 2.744], [4.401, 8.952, 10.011], [7.191, 6.441, 6.556], [7.68, 3.627, 9.26], [6.714, 4.967, 1.117], [9.49, 8.028, 5.635], [4.627, 3.826, 1.806], [1.624, 6.798, 4.334], [10.234, 8.846, 0.45], [10.452, 10.955, 6.234], [9.764, 7.708, 8.721], [10.778, 2.276, 9.296], [8.404, 0.047, 2.609], [3.301, 10.318, 5.044], [9.789, 4.976, 9.335], [1.095, 0.601, 4.625], [8.382, 4.053, 3.454], [6.427, 9.673, 3.506], [5.298, 4.266, 6.834], [10.262, 3.557, 6.755], [8.545, 7.105, 0.04], [8.926, 7.982, 2.666], [5.544, 0.386, 5.78], [10.436, 6.111, 3.19], [9.107, 2.489, 0.319], [4.545, 8.001, 4.999], [2.501, 1.918, 2.161], [3.051, 2.084, 4.963], [2.618, 5.259, 1.192], [3.473, 7.519, 2.228], [1.927, 3.75, 6.738], [0.743, 10.113, 8.456], [0.6, 6.346, 6.964]], "Ta": [[10.101, 6.917, 1.328], [11.003, 2.14, 0.273], [1.684, 5.477, 5.742], [2.909, 0.687, 3.498]], "Zr": [[7.298, 0.232, 7.099], [9.896, 0.297, 4.284], [2.22, 7.167, 0.482], [2.98, 3.359, 0.814], [6.541, 3.763, 2.887], [10.781, 7.9, 4.216], [4.79, 5.97, 1.67], [10.318, 0.272, 8.323], [2.845, 8.445, 3.918], [6.613, 0.625, 3.719], [8.259, 8.007, 7.148], [1.492, 10.489, 6.353], [7.911, 0.831, 0.628], [4.809, 9.563, 6.349], [8.848, 9.035, 10.077], [8.054, 5.141, 10.804], [4.76, 2.34, 6.067], [0.81, 2.469, 5.536], [10.273, 4.114, 3.034], [5.73, 3.91, 8.759], [0.511, 9.865, 1.541], [2.014, 2.786, 8.641], [0.332, 6.309, 8.996], [5.415, 6.166, 5.686], [2.498, 9.518, 9.427]]}}, "run_times": ["melt and quench on the learned potential PET-MAD-S 1.6 (with VASP's single points, to correct its pressure), 6 runs (100 to 103 atoms): 6,651 to 7,419 s each on 4 vCPUs (AMD EPYC).", "r²SCAN+rVV10 relaxation in VASP, 6 runs (100 to 103 atoms): 560 to 1,359 s each on 16 vCPUs (AMD EPYC, Intel Xeon).", "r²SCAN response to a field in VASP, 4 runs (100 to 103 atoms): 1,219 to 3,353 s each on 16 vCPUs (AMD EPYC, Intel Xeon).", "r²SCAN+rVV10 force constants in VASP, 4 runs (100 to 103 atoms): 613 to 800 s each on 16 vCPUs (AMD EPYC).", "r²SCAN+rVV10 elastic constants in VASP, 6 runs (100 to 103 atoms): 814 to 1,686 s each on 16 vCPUs (AMD EPYC, Intel Xeon).", "HSE06 levels in VASP, 4 runs (100 to 103 atoms): 349 to 423 s each on 16 vCPUs (AMD EPYC, Intel Xeon).", "r²SCAN optical spectrum in VASP, 4 runs (100 to 103 atoms): 859 to 1,575 s each on 16 vCPUs (AMD EPYC, Intel Xeon)."]}